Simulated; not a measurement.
{"formula": "K2Cu3As4O12", "space_group": "C2/m", "property": "a calculation that gave no result", "of": {"calculation": "magnetocrystalline anisotropy", "settings": {"functional": "r2SCAN", "self-consistent": false}}, "method": {"name": "magnetocrystalline anisotropy, for the crystal as relaxed in r²SCAN+U (U = 3 eV on Cu)", "program": "dft"}, "notes": ["The remaining notes are on the crystal's structure and ground state.", "In our tests on ten oxides and oxychlorides of divalent Cu, the gap in r²SCAN with a U missed measured ones by 0.4 eV on average, and was from 1.0 too narrow to 0.4 too wide.", "r²SCAN+U can choose the wrong magnetic order, or give one to a crystal that really has none."], "structure": {"cell": {"a": 10.358, "b": 5.39, "c": 11.274, "beta": 110.84}, "sites": [["K", "4i", 0.3609, 0, 0.5759], ["Cu", "2a", 0, 0, 0], ["Cu", "4i", 0.2349, 0, 0.2415], ["As", "4i", 0.0803, 0, 0.692], ["As", "4i", 0.3268, 0, 0.9561], ["O", "4i", 0.0909, 0, 0.3573], ["O", "4i", 0.1423, 0, 0.8589], ["O", "8j", 0.1218, 0.2457, 0.1164], ["O", "8j", 0.1441, 0.2548, 0.6457]], "relaxed_in": "r²SCAN+U (U = 3 eV on Cu)", "starting_structure": "a measured one from the Crystallography Open Database"}, "ground_state": {"method": "r²SCAN+U", "program": "dft", "energy_above_hull_meV_per_atom": 0, "magnetic_order": "antiferromagnetic"}, "notes_on_the_results": {"notes": ["The anisotropy is not settled, since second variation couldn't be solved, and self-consistent runs alone aren't made for an order of so low a symmetry. The finest k-mesh has 16 points, with a smearing of 0.05 eV."]}, "run_times": {"this_calculation": ["r²SCAN single point with force-theorem magnetic anisotropy, stopped by an error (42 atoms, 16 k-points, spin-polarised): 1.9 min on 16 vCPUs (AMD EPYC).", "r²SCAN single point (42 atoms, 16 k-points, spin-polarised): 45 s on 16 vCPUs (AMD EPYC).", "pymatgen, Ewald sums of magnetic dipoles: 1 s on 4 vCPUs (Intel Xeon).", "Together these used 42 vCPU-minutes."]}}